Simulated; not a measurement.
{"formula": "ZrCu2Al2", "space_group": "I4/mmm", "property": "plasma frequency and Fermi velocity", "method": {"name": "r²SCAN", "program": "The DFT code and BoltzTraP2 26.3.1", "known_error": "In our tests on 28 metals, its plasma frequencies missed the measured ones by 13% in the median and were mostly too high, most of all in the magnets Fe and FeSn, at 1.7 and 2.6 times the measured."}, "notes": ["BoltzTraP2 interpolated the bands from 264 irreducible k-points. The sums over the Fermi surface are at 300 K, without spin–orbit coupling. The plasma frequency is Drude's, unscreened. All electrons are taken to have one mean free path λ, which isn't calculated. Correlations that make electrons heavier are left out."], "structure": {"cell": {"a": 3.904, "c": 10.217}, "sites": [["Zr", "2a", 0, 0, 0], ["Cu", "4e", 0, 0, 0.3893], ["Al", "4d", 0, 0.5, 0.25]], "relaxed_in": "r²SCAN", "starting_structure": "a calculated one from the Alexandria database"}, "values": {"plasma_frequency_eV": 5.2, "rms_fermi_velocity_1e5_m_per_s": 5.91, "resistivity_times_mean_free_path_1e-16_ohm_m2": 11.4, "lowest_plasma_frequency_eV": 4.66, "highest_plasma_frequency_eV": 5.45, "resistivity_times_mean_free_path_along_best_axis_1e-16_ohm_m2": 11.0, "resistivity_times_mean_free_path_along_worst_axis_1e-16_ohm_m2": 12.4}, "ground_state": {"method": "r²SCAN", "program": "dft", "energy_above_hull_meV_per_atom": 96, "magnetic_order": "none"}, "notes_on_the_results": {"notes": ["The plasma frequency is 5.45 eV in the ab plane and 4.66 along c, with a root mean square of 5.20. On their own k-mesh, these sums have 0.46 states per eV and atom at the Fermi level.", "The resistivity times λ is 11.0 × 10⁻¹⁶ Ω m² in the ab plane and 12.4 along c, with a harmonic mean of 11.4."]}, "run_times": {"this_property": ["r²SCAN single point with band energies, 3 runs (5 atoms, 576 k-points): from 15 s (bands at 89 k-points) to 22 s (bands at 320 k-points) on 4 vCPUs (Intel Xeon), summing to 57 s.", "BoltzTraP2, band interpolation and Boltzmann transport, 2 runs (5 atoms, 3 bands): 6 s (264 irreducible k-points) and 9 s (89 irreducible k-points) on 4 vCPUs (AMD EPYC).", "Together these used 4.8 vCPU-minutes."]}}